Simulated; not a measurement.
{"formula": "LaCu2Zn", "space_group": "R-3m", "property": "orbital make-up of the electronic states", "method": {"name": "r²SCAN, with Löwdin's projections of the states", "program": "our DFT code", "known_error": "In our tests on 61 crystals, our DFT code and VASP agreed within 0.05 eV on a centre and 1 point on a share nine times in ten, but another choice of orbitals often changes a share by 10 to 60% of itself, and typically moves a centre by 0.1 eV, or by 0.3 for an early metal's d and 0.7 for a metal's p."}, "notes": ["Our DFT code projects the states on free atoms' orbitals, made orthogonal by Löwdin's method, and our own script averages over energy, so counts and shares are approximate.", "A shell's centre is the mean energy of the middle 80% of its filled states, over all its element's atoms, and its marks are the means around their 10% and 90% points. Its count includes its share of the bonds, so a formally empty shell has one too.", "In our tests against measurement (in arXiv:1505.05245 and arXiv:2007.11150), r²SCAN put the d states of Zn and Cd 1.6 to 3.2 eV too high.", "Energies are from the Fermi level, and states are counted down to −12 eV, or −17 for La 5d and Zn 3d. A shell may have gaps between its marks, so its centre is a mean and needn't be a level. Weight in a distant band can pull a mark far out, and the centre too.", "Densities of states are of both spins, and are converged to about 5%, except beside narrow peaks and in dips. Those at the Fermi level are averaged over about 0.1 eV, so beside a steep edge they take in its tail.", "The rest of the states lies in shells that aren't named, such as most elements' outer s, or in no orbital, as between the atoms. Most metals' empty p shells aren't projected on, so their neighbours' counts and shares take in part of that weight.", "The d shell of La is wide enough to take in part of the neighbours' states, so its weight in the filled states and at the Fermi level can be too high.", "The f shell of La is empty in the free atom, so its count is mixed in from other states, and its weight in the filled states and at the Fermi level depends much on the projection."], "values": {"filled_shells": {"La 5d": {"electrons_per_atom": 2.5, "centre_eV": -2.1, "lower_mark_eV": -5.4, "upper_mark_eV": -0.2}, "La 4f": {"electrons_per_atom": 0.2, "centre_eV": -1.87, "lower_mark_eV": -4.3, "upper_mark_eV": -0.1}, "Cu 3d": {"electrons_per_atom": 9.7, "centre_eV": -3.31, "lower_mark_eV": -4.0, "upper_mark_eV": -2.6}, "Zn 3d": {"electrons_per_atom": 10.0, "centre_eV": -7.4, "lower_mark_eV": -7.6, "upper_mark_eV": -7.1}}, "states_at_the_fermi_level_per_eV_per_atom": 0.62, "mean_states_per_eV_per_atom_in_ranges_from_the_fermi_level": {"−1.5 to 0 eV": 0.47, "−0.3 to 0 eV": 0.69, "0 to 0.3 eV": 0.57, "0 to 1.5 eV": 0.68}, "shares_at_the_fermi_level_percent": {"La 5d": 52, "Cu 3d": 7, "La 4f": 5, "the rest": 36}, "states_at_the_fermi_level_per_eV_per_atom_of_its_element": {"La 5d": 1.29, "La 4f": 0.13, "Cu 3d": 0.09, "Zn 3d": 0.01}}, "structure": {"cell": {"a": 4.285, "c": 14.569}, "sites": [["La", "3a", 0, 0, 0], ["Cu", "6c", 0, 0, 0.1975], ["Zn", "3b", 0, 0, 0.5]], "relaxed_in": "r²SCAN", "starting_structure": "a calculated one from the Alexandria database"}, "ground_state": {"method": "r²SCAN", "program": "our DFT code", "energy_above_hull_meV_per_atom": 19, "magnetic_order": "none"}, "notes_on_the_results": {"notes": ["Within 1.5 eV of the Fermi level the density of states, per eV and atom and averaged over about 0.1 eV, is highest (0.93) at +0.55 eV. It stays above half of that from −0.47 to +0.83 eV. Within 1.5 eV of the Fermi level it is lowest (0.27) at −0.65 eV."]}, "run_times": {"this_property": ["Our DFT code, r²SCAN single point with density of states (4 atoms, 10×10×10 k-mesh, 18×18×18 k-mesh for the density of states): 86 s on 4 vCPUs (Intel Xeon)."]}}